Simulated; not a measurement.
{"formula": "CaAlSiN3", "space_group": "Cc", "property": "relaxed structure and ground state", "method": {"name": "r²SCAN", "program": "dft", "in_general": "The crystal is relaxed with density functional theory in a plane-wave PAW code, using r²SCAN, a meta-GGA functional, with spin. DFT starts from a learned potential's guess (PET-MAD or PET-OMat) where that lies near the starting structure, and from the starting structure too where the guess goes far. A few collinear magnetic orders are tried wherever a moment survives, and the relaxation keeps the starting symmetry unless such an order lowers it. All this is at 0 K, for perfectly ordered crystals, without zero-point energy, spin–orbit coupling, a Hubbard U or long-range dispersion forces.", "caveats": ["Al and Si are usually mixed on one site. Here they are ordered, in Cc."]}, "structure": {"cell": {"a": 9.85, "b": 5.648, "c": 5.041, "beta": 90.12}, "sites": [["Ca", "4a", 0, 0.1874, 0], ["Al", "4a", 0.1765, 0.3407, 0.4675], ["Si", "4a", 0.3278, 0.1569, 0.9725], ["N", "4a", -0.0051, 0.2535, 0.5072], ["N", "4a", 0.2164, 0.3604, 0.1046], ["N", "4a", 0.2921, 0.1157, 0.6307]], "relaxed_in": "r²SCAN", "starting_structure": "a guess, made by putting its elements into the structure of NaSi2N3 from the Materials Project", "before_relaxation": {"space_group": "Cc", "cell": {"a": 9.791, "b": 5.683, "c": 5.047, "beta": 90}, "sites": [["Ca", "4a", 0, 0.1641, 0], ["Al", "4a", 0.1707, 0.3461, 0.4715], ["Si", "4a", 0.3293, 0.1539, 0.9715], ["N", "4a", 0, 0.2733, 0.5141], ["N", "4a", 0.2191, 0.3747, 0.124], ["N", "4a", 0.2809, 0.1253, 0.624]]}}, "values": {"volume_Å3_per_atom": 11.69, "density_g_per_cm3": 3.25, "formation_energy_eV_per_atom": -1.527, "cohesive_energy_eV_per_atom": 5.64, "band_gap_eV": 3.82, "least_direct_gap_eV": 3.84, "magnetic_order": "none"}, "notes_on_the_results": {"notes": ["Relaxed CaAlSiN₃: space group Cc, 12 atoms in the primitive cell, 11.69 Å³ per atom, 3.25 g/cm³", "Neighbours: Ca has 6 N (5 at 2.40 to 2.58 and 1 at 3.16 Å), 1 Al at 3.05 Å and 4 Si at 3.06 to 3.27 Å [4 more N at 3.39 to 3.45 Å]. Al has 4 N (2 at 1.87, 1 at 1.88 and 1 at 1.89 Å) [AlN₄ tetrahedron, angles 105 to 114°]. Si has 4 N (1 at 1.72, 1 at 1.73 and 2 at 1.77 Å) [SiN₄ tetrahedron, angles 106 to 114°]. N1 has 1 Si at 1.73 Å, 1 Al at 1.87 Å (Si–N–Al 145°) and 4 Ca (3 at 2.49 to 2.58 and 1 at 3.16 Å). N2 has 1 Si at 1.72 Å, 2 Al at 1.87 and 1.88 Å and 1 Ca at 2.40 Å. N3 has 2 Si at 1.77 Å, 1 Al at 1.89 Å and 1 Ca at 2.42 Å. The shortest Si–Si distance is 3.08 Å, Al–Si 3.09 Å, Al–Al 3.10 Å and Ca–Ca 3.29 Å.", "Formation energy: −1.527 eV per atom, from fcc Ca (space group Fm-3m), fcc Al (space group Fm-3m), Si (space group Fd-3m) and N₂ molecules.", "Magnetism: no moments survive from a start with parallel spins.", "Band gap (r²SCAN): 3.82 eV, indirect, from a point near k = (0, 0, 0.17) to Γ. At their nearest, the two edges' k-points lie 0.21 Å⁻¹ apart. The least direct gap is 3.84 eV, at Γ. Here k is in the reciprocal axes of the conventional cell."]}, "run_times": {"this_calculation": ["The learned potential PET-MAD, first guess at the structure, which DFT may not use (12 atoms): 11 s on 4 vCPUs (AMD EPYC).", "r²SCAN single point, 2 runs (12 atoms): 11 s (72 k-points, spin-polarised) and 17 s (256 k-points) on 4 vCPUs (AMD EPYC).", "r²SCAN relaxation (12 atoms, 72 k-points, 5 steps): 9 s on 4 vCPUs (AMD EPYC).", "r²SCAN single point with band energies (12 atoms, 72 k-points, bands at 122 k-points): 11 s on 16 vCPUs (AMD EPYC).", "r²SCAN single point with band energies (12 atoms, 72 k-points, bands at 15 k-points): 7 s on 4 vCPUs (AMD EPYC).", "Together these used 6.6 vCPU-minutes."]}}